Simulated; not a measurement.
{"formula": "CdAs", "space_group": "Pbca", "property": "vacancy", "of": {"defect": "As vacancy", "charge": 0}, "method": {"name": "r²SCAN supercell, relaxed in a fixed cell", "program": "dft", "known_error": "In 25 pure metals the vacancy's energy was 0.3 eV from the measured one on average and up to 1.1 eV off, and five vacancies other than O's in compounds with a gap were 0.2 to 1.1 eV too low; no alloy or metallic compound was checked, and of magnetic compounds only two oxides, whose O vacancies were 0.3 and 0.9 eV too high."}, "notes": ["It is in a supercell of 64 atoms that repeats every 12.1 Å.", "In the compound the chemical potential of As is at most its element's, and wherever it is lower, the vacancy costs less by as much.", "Only the neutral defect was calculated, though in a crystal with a gap a charged one may cost less."], "caution": "The crystal's structure or ground state is in some doubt; see the notes after the results.", "values": {"formation_energy_with_its_atom_put_in_its_element_eV": 1.83, "the_same_with_no_atom_moved_eV": 2.46, "element_as": "black As (space group Cmce, not its usual form)", "change_of_net_moment_muB": null}, "structure": {"cell": {"a": 6.038, "b": 7.852, "c": 8.086}, "sites": [["Cd", "8c", 0.0456, 0.1301, 0.1383], ["As", "8c", 0.1331, 0.5648, 0.9047]], "relaxed_in": "r²SCAN", "starting_structure": "a calculated one from the Materials Project"}, "ground_state": {"method": "r²SCAN", "program": "dft", "energy_above_hull_meV_per_atom": 11, "magnetic_order": "none"}, "notes_on_the_results": {"notes": ["Relaxing moves the nearest atoms: 1 As by 1.21 Å inwards; 3 Cd by 0.17 Å inwards on average. The distances that shorten by 0.4 Å or more, to under 3.6 Å, are 3 As–Cd from 3.90 to 2.92 Å.", "It has no moment in this cell, where both spins share an odd number of electrons equally, though a lone vacancy would have at least one unpaired. The crystal's gap in r²SCAN is 0.41 eV, and the vacancy leaves 1.0 electrons in it, about 0.3 eV above the valence band.", "A learned potential (PET-OMat) gave DFT its first guess, and found no other low minimum by pushing the atoms around this vacancy. From the undistorted crystal, DFT reached the same energy.", "The remaining notes are on the crystal's structure and ground state.", "In r²SCAN, a gap as narrow as this crystal's is often half the real one, or less."]}, "run_times": {"this_property": ["The learned potential PET-OMat, relaxations of a supercell with a vacancy (63 atoms, 1 defect position): 38 s on 16 vCPUs (AMD EPYC).", "r²SCAN relaxation in a fixed cell, 3 runs (2×2×2 k-mesh): from 68 s (64 atoms, 5 steps) to 2.2 min (63 atoms, 10 steps) on 16 vCPUs (AMD EPYC), summing to 4.8 min.", "r²SCAN single point, 6 runs (63 atoms): from 33 s (2×2×2 k-mesh) to 2.4 min (3×3×3 k-mesh) on 16 vCPUs (AMD EPYC), summing to 7.9 min.", "r²SCAN single point, 2 runs (16 atoms): 19 s (32 k-points) and 40 s (108 k-points) on 4 vCPUs (Intel Xeon).", "Together these used 3.6 vCPU-hours.", "Its runs, timed or not, include those on the perfect crystal, but not any shared ones behind its element's energy."]}}